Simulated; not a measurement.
{"formula": "TlY(SeO4)2", "space_group": "P-3m1", "property": "relaxed structure and formation energy", "method": {"name": "r²SCAN", "program": "our DFT code", "known_error": "On oxides and halides in our tests, it missed measured formation enthalpies by 0.07 eV per atom and volumes by 1% on average. Its competing phases and elements may have used any of our builds. Put on one zero, their energies agreed within 0.13 meV per atom in nine of ten, but about one magnetic run in fifty ended in another state."}, "notes": ["The values with spin–orbit coupling rest on a further run, with no atom moved. All the others leave it out. In our tests on six compounds, our DFT code and VASP differed by 0.01 eV per atom on average in the coupling's effect on the formation energy.", "The hull is built from a list of measured and predicted phases of these elements, in the same method. Most of those were relaxed by a learned potential and then loosely by DFT, which in a few left the potential's cell as it was.", "In our tests the cohesive energies of 22 transition metals missed by 0.4 eV per atom on average, and a compound carries its elements' errors in proportion.", "Without spin–orbit coupling, which lowers free atoms of Tl, Pb, Bi and Po, the cohesive energy is too high.", "A label such as O1 counts that element's sites, in the structure's order.", "The gap in r²SCAN is typically 20 to 30% too narrow, by our tests."], "values": {"formation_energy_eV_per_atom": -1.484, "energy_above_hull_meV_per_atom": 10, "cohesive_energy_eV_per_atom": 4.32, "band_gap_eV": 4.82, "gap_is_direct": false, "least_direct_gap_eV": 4.88, "density_g_per_cm3": 4.36, "volume_Å3_per_atom": 18.38, "magnetic_order": "none", "formation_energy_with_spin_orbit_eV_per_atom": -1.465, "band_gap_with_spin_orbit_eV": 4.75, "least_direct_gap_with_spin_orbit_eV": 4.81, "dimensions_of_bonding": 3, "is_polar": false, "nearest_neighbours_Å": {"Se–O": 1.61, "Y–O": 2.22, "Tl–O": 3.1}, "neighbours": {"Tl": "12 O (6 at 3.10 and 6 at 3.29 Å)", "Y": "6 O at 2.22 Å [YO₆ octahedron, angles 85 to 95°]", "Se": "4 O (1 at 1.61 and 3 at 1.65 Å) [SeO₄ tetrahedron]", "O1": "1 Se at 1.61 Å and 3 Tl at 3.29 Å", "O2": "1 Se at 1.65 Å, 1 Y at 2.22 Å and 1 Tl at 3.10 Å"}, "shortest_distances_of_other_pairs_Å": {"Tl–Y": 3.96}, "lowest_mixture_of_other_formulas": [{"formula": "Y2(SeO4)3", "space_group": "Pbcn", "share_of_atoms": 0.708, "formation_energy_eV_per_atom": -1.723, "structure_is_from": "the Materials Project"}, {"formula": "Tl2SeO4", "space_group": "P2_12_12_1", "share_of_atoms": 0.292, "formation_energy_eV_per_atom": -0.91, "structure_is_from": "the Materials Project"}], "energy_above_that_mixture_meV_per_atom": 2}, "structure": {"cell": {"a": 5.672, "c": 7.917}, "sites": [["Tl", "1a", 0, 0, 0], ["Y", "1b", 0, 0, 0.5], ["Se", "2d", "1/3", "2/3", 0.2494], ["O", "2d", "1/3", "2/3", 0.0459], ["O", "6i", 0.1769, 0.8231, 0.3245]], "relaxed_in": "r²SCAN", "before_relaxation": {"source": "a calculated one, made by putting other elements into a structure from the Materials Project or the Crystallography Open Database and relaxing it with the learned potential PET-OMat", "space_group": "P-3m1", "cell": {"a": 5.74, "c": 8.264}, "sites": [["Tl", "1a", 0, 0, 0], ["Y", "1b", 0, 0, 0.5], ["Se", "2d", "1/3", "2/3", 0.2599], ["O", "2d", "1/3", "2/3", 0.0616], ["O", "6i", 0.1757, 0.8243, 0.3316]]}}, "notes_on_the_results": {"notes": ["DFT reaches this structure both by itself and after a learned potential has taken the relaxation's first steps. No distortion of lower symmetry was looked for, except any that an order of spins or orbitals brings, so the crystal may be unstable against one.", "Through its 12 O, Tl shares faces with 2 Y, and edges with 6 Tl and 6 Se. Through its 6 O, Y shares faces with 2 Tl, and corners with 6 Se. Through its 4 O, Se shares edges with 3 Tl, and corners with 3 Y.", "The formation energy is relative to hcp Tl, hcp Y (ferromagnetic in r²SCAN, unlike the real metal; the moments lower that metal by about 40 meV per Y atom), trigonal Se and O₂ molecules.", "The crystal lies 10 meV per atom above another structure of this formula, one from Alexandria in space group C2/m. That structure has a formation energy of −1.493 eV per atom and 18.2 Å³ per atom, and is listed with 12 atoms in its primitive cell. On its own mesh of k-points, that structure's gap is 4.6 eV in r²SCAN.", "No moments survive from a start with parallel spins.", "The band gap is indirect, from L to A. The least direct gap lies at A."]}, "run_times": {"relaxation_and_ground_state": ["The learned potential PET-MAD, first guess at the structure, which DFT may not use (12 atoms): 14 s on 4 vCPUs (AMD EPYC).", "Our DFT code, r²SCAN single point, 3 runs (12 atoms): from 4 s (36 k-points) to 7 s (48 k-points, spin-polarised) on 4 vCPUs, summing to 17 s.", "Our DFT code, r²SCAN relaxation, 2 runs (12 atoms): 7 s (36 k-points, 6 steps) and 9 s (48 k-points, 7 steps) on 4 vCPUs (AMD EPYC).", "Our DFT code, r²SCAN relaxation (12 atoms, 240 k-points, 2 steps): 9 s on 16 vCPUs (AMD EPYC).", "Our DFT code, r²SCAN single point with band energies, 2 runs (12 atoms, 48 k-points): 5 s (bands at 10 k-points) and 8 s (bands at 40 k-points) on 4 vCPUs (AMD EPYC).", "Our DFT code, r²SCAN+SOC single point with band energies (12 atoms, 36 k-points, bands at 8 k-points): 5 s on 16 vCPUs (AMD EPYC).", "Together these used 7.7 vCPU-minutes."]}}